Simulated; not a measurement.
{"formula": "SmCo4B4", "space_group": "P4_2/n", "property": "relaxed structure and formation energy", "method": {"name": "r²SCAN", "program": "our DFT code", "known_error": "On magnetic metals in our tests, it missed measured formation enthalpies by 0.08 eV per atom and volumes by 2% on average. Its competing phases and elements may have used one too. Put on one zero, their energies agreed within 0.13 meV per atom in nine of ten, but about one magnetic run in fifty ended in another state."}, "notes": ["A learned potential took the relaxation's first steps, and DFT finished it. No distortion of lower symmetry was looked for, except any that an order of spins or orbitals brings, so the crystal may be unstable against one.", "The hull is built from a list of measured and predicted phases of these elements, in the same method. Most of those were relaxed by a learned potential and then loosely by DFT, which in a few left the potential's cell as it was.", "The states at the Fermi level are averaged over about 0.1 eV.", "Sm is calculated as trivalent, with its 4f electrons held in the core, so their moment and levels are left out. Its PAW file is pslibrary's, regenerated with an added f projector that was set by agreement with VASP.", "Holding 4f in the core leaves false steps in formation energy from one lanthanide to the next. The energy above the hull mostly cancels these steps. r²SCAN puts the magnetic metals Cr, Fe and Co too low in energy beside many of their compounds, so one that has been made can seem unstable, most of all where that element is among its competing phases. In our tests, the formation energies of CoSb, Co₂P, Zr₂Co, HfCo₂, FeGe, FeSi and Cr₃Si lay about 0.1 to 0.2 eV per atom above measured ones, but those of Pt's alloys with Cr or Fe (CrPt₃, FePt, FePt₃ and Fe₃Pt) lay about as far below. A frozen 4f shell overstates the lanthanides' contraction. In our r²SCAN tests against measured cells, insulators' volumes were typically 2% too large with Pr or Nd and 1 to 2% too small with Dy to Tm, against 0.5% too large with Y, La or Lu."], "caution": "Some of these results are doubtful; see the notes after them.", "values": {"formation_energy_eV_per_atom": -0.419, "energy_above_hull_meV_per_atom": 0, "band_gap_eV": 0.0, "states_at_fermi_level_per_eV_per_atom": 0.4, "unenhanced_sommerfeld_coefficient_mJ_per_K2_per_mol_of_atoms": 0.93, "density_g_per_cm3": 7.77, "volume_Å3_per_atom": 10.2, "magnetic_order_without_4f_moments": "antiferromagnetic", "kind_of_order_is_decided_in_this_method": false, "net_moment_without_4f_moments_μB_per_formula_unit": 0.0, "dimensions_of_bonding": 3, "is_polar": false, "nearest_neighbours_Å": {"B–B": 1.78, "Co–B": 1.97, "Sm–B": 2.78}, "neighbours": {"Sm": "12 B (4 at 2.78, 4 at 2.79 and 4 at 3.28 Å), 8 Co (4 at 2.89 and 4 at 3.02 Å) and 2 Sm at 3.77 Å [4 more Co at 3.48 Å]", "Co": "5 B (4 at 1.97 to 2.02 and 1 at 2.43 Å), 6 Co (1 at 2.55, 4 at 2.61 and 1 at 2.64 Å) and 2 Sm at 2.89 and 3.02 Å", "B": "1 B at 1.78 Å, 5 Co (4 at 1.97 to 2.02 and 1 at 2.43 Å) and 3 Sm (1 at 2.78, 1 at 2.79 and 1 at 3.28 Å)"}, "lowest_mixture_of_other_formulas": [{"formula": "SmCo2B2", "space_group": "I4/mmm", "share_of_atoms": 0.556, "formation_energy_eV_per_atom": -0.495, "structure_is_from": "the Materials Project"}, {"formula": "CoB", "space_group": "Pnma", "share_of_atoms": 0.444, "formation_energy_eV_per_atom": -0.287, "structure_is_from": "the Materials Project"}], "energy_above_that_mixture_meV_per_atom": -16}, "structure": {"origin_choice": 2, "cell": {"a": 6.981, "c": 3.768}, "sites": [["Sm", "2a", 0.25, 0.25, 0.25], ["Co", "8g", 0.1083, 0.6342, 0.1439], ["B", "8g", 0.0467, 0.9119, 0.1469]], "relaxed_in": "r²SCAN", "before_relaxation": {"source": "a calculated one from the Materials Project", "space_group": "P4_2/n", "origin_choice": 2, "cell": {"a": 6.975, "c": 3.772}, "sites": [["Sm", "2a", 0.25, 0.25, 0.25], ["Co", "8g", 0.1079, 0.6338, 0.1428], ["B", "8g", 0.0472, 0.9114, 0.1461]]}}, "notes_on_the_results": {"notes": ["One compound that might be among its lowest competing phases, Sm₁₁Co₄₀B₄₀ (from the Materials Project, space group P-42_1c, with 182 atoms in its primitive cell), went uncalculated, so the energy above the hull may be too low.", "The formation energy is relative to rhombohedral Sm, ferromagnetic fcc Co (lower in r²SCAN than its usual form) and α-rhombohedral B.", "Learned potentials relaxed some other structures of this formula and put them higher, and DFT didn't calculate them, so one may still be lower. The nearest is in space group P4_2/nmc, and is estimated to lie about 40 meV per atom higher.", "The relaxed crystal is itself among the listed phases, one from the Materials Project, and the Materials Project or the COD lists a sample in its space group.", "The magnetic order is undecided, since the lowest states are too close to rank with confidence. DFT often gives a metal weak moments, outside its 4f shells, that the real one lacks, so this one's may not be real."]}, "run_times": {"relaxation_and_ground_state": ["The learned potential PET-OMat, first guess at the structure, which DFT may not use (18 atoms): 9 s on 4 vCPUs (AMD EPYC).", "Our DFT code, r²SCAN single point, 3 runs (18 atoms): from 14 s (224 k-points, light settings) to 27 s (48 k-points, spin-polarised) on 4 vCPUs (AMD EPYC), summing to 61 s.", "Our DFT code, r²SCAN single point, 33 runs: from 6 s (18 atoms, 320 k-points, light settings) to 2.9 min (36 atoms, 256 k-points, spin-polarised) on 16 vCPUs (AMD EPYC), summing to 26 min.", "Our DFT code, r²SCAN relaxation, 3 runs: from 13 s (18 atoms, 216 k-points, 6 steps) to 2.1 min (36 atoms, 108 k-points, spin-polarised, 6 steps) on 16 vCPUs (AMD EPYC), summing to 2.6 min.", "Our DFT code, r²SCAN single point with band energies (36 atoms, 256 k-points, bands at 213 k-points, spin-polarised): 3.1 min on 16 vCPUs (AMD EPYC).", "Together these used 8.6 vCPU-hours."]}}